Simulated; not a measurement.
{"formula": "Ag3SbSe2S2", "space_group": "C2", "property": "effective masses", "method": {"name": "r²SCAN+rVV10 without spin–orbit coupling or phonons, as the bare bands' conductivity masses, averaged over each edge's carriers at 300 K", "program": "The DFT code and BoltzTraP2 26.3.1"}, "notes": ["A carrier's mass is the harmonic mean over directions.", "The distance to the next band is the least at one k-point, among the states within 0.1 eV of the edge.", "The remaining notes are on the crystal's structure and ground state.", "r²SCAN+rVV10 puts Cu's and Ag's filled d levels too high, so such a compound's gap is typically 0.6 to 1.1 eV too narrow, and can close."], "caution": "Some of these results are doubtful; see the notes after them.", "values": {"electron_mass_mₑ": 0.2, "electron_masses_by_direction_mₑ": {"at 30° from the normal to the ab plane": 0.14, "along b": 0.22, "at 30° from a": 0.28}, "electron_density_of_states_mass_mₑ": 0.19, "effective_density_of_conduction_states_at_300_K_per_cm3": 2.1e+18, "conduction_bottom_at": "Γ", "distance_to_the_next_conduction_band_eV": 1.29, "hole_mass_mₑ": 0.47, "hole_masses_by_direction_mₑ": {"at 21° from the normal to the ab plane": 0.21, "along b": 0.8, "at 21° from a": 2.4}, "hole_density_of_states_mass_mₑ": 0.67, "effective_density_of_valence_states_at_300_K_per_cm3": 1.4e+19, "valence_top_at": "Γ", "distance_to_the_next_valence_band_eV": 0.15}, "structure": {"cell": {"a": 12.658, "b": 5.694, "c": 6.146, "beta": 118.6}, "sites": [["Ag", "2a", 0, 0, 0], ["Ag", "4c", 0.2189, 0.3446, 0.2693], ["Sb", "2b", 0, 0.4442, 0.5], ["Se", "4c", 0.1434, 0.1693, 0.8355], ["S", "4c", 0.1101, 0.6725, 0.3518]], "relaxed_in": "r²SCAN+rVV10", "starting_structure": "a calculated one from the Open Quantum Materials Database"}, "ground_state": {"method": "r²SCAN+rVV10", "program": "dft", "energy_above_hull_meV_per_atom": 42, "magnetic_order": "none"}, "notes_on_the_results": {"notes": ["The gap of these bands, 0.53 eV, is well under HSE06's with spin–orbit coupling, 1.06, so a light band's mass is probably too light.", "The remaining notes are on the crystal's structure and ground state.", "The crystal's relaxation moved far from the starting structure."], "on_the_method": {"known_error": "These bands' gap is far from HSE06's, which our tests don't cover, and a light band's mass can then be off by a factor of two or more."}}, "run_times": {"this_property": ["r²SCAN+rVV10 single point with band energies, 5 runs (8 atoms, 120 k-points): from 22 s (bands at 78 k-points) to 49 s (bands at 320 k-points) on 16 vCPUs, summing to 3.4 min.", "r²SCAN+rVV10 single point with band energies (8 atoms, 120 k-points, bands at 5 k-points): 36 s on 4 vCPUs (AMD EPYC).", "BoltzTraP2, band interpolation and Boltzmann transport (8 atoms, 4 bands, 607 irreducible k-points): 27 s on 4 vCPUs (AMD EPYC).", "Together these used 59 vCPU-minutes."]}}